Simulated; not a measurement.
{"formula": "SrPdP", "space_group": "P-6m2", "property": "optical response and colour of a metal", "method": {"name": "r²SCAN", "program": "dft", "known_error": "In our tests on 21 metals, its reflectance near 633 nm missed the measured one by 4 percentage points in the median, but by 19 to 28 in copper, TiN and AuAl₂, and in an earlier test by 38 in VN."}, "notes": ["The spectrum is that of independent particles, without local fields or spin–orbit coupling. The free electrons' damping isn't calculated, but taken as 0.1 eV. The transitions between bands are smeared by 0.1 eV, and their lifetimes, which would smooth peaks and dips, are left out.", "The lowest plasmon is taken as the first energy at which ε₁ rises through zero with an ε₂ under 2, or under 5 if that zero is sharp. The strongest peak of energy loss can lie far higher."], "values": {"unscreened_plasma_energy_of_free_electrons_eV": 4.94, "least_unscreened_plasma_energy_over_polarisations_eV": 1.55, "polarisation_of_plasmon_and_onset": "across c", "lowest_plasmon_eV": 3.48, "interband_onset_eV": 0.7, "width_of_clear_window_above_plasmon_eV": 0.0, "reflectance_percent": {"450 nm": 44, "550 nm": 45, "633 nm": 44, "650 nm": 42}, "permittivity_at_633_nm": {"ε1": 0.8, "ε2": 8.0}, "dip_in_reflectance": {"wavelength_nm": 700, "reflectance_percent": 38}, "interband_ε2": {"0.5 eV": 0.03, "0.75 eV": 2.0, "1 eV": 25, "1.25 eV": 6.0, "1.5 eV": 1.8, "2 eV": 7.5, "3 eV": 4.8, "5 eV": 6.2}, "colour_CIELAB": {"L*": 73, "a*": 0, "b*": 1, "C*": 1}, "sunlight_absorbed_by_an_opaque_piece_percent": 49, "daylight_through_a_10_nm_film_percent": 44, "width_of_hyperbolic_range_eV": 0.52, "absorption_of_a_small_sphere_in_water_um2_per_um3": {"400 to 700 nm": 28, "700 to 1350 nm": 6.6}, "mean_interband_ε2_from_800_to_2500_nm": 7.7}, "structure": {"cell": {"a": 4.133, "c": 4.472}, "sites": [["Sr", "1a", 0, 0, 0], ["Pd", "1d", "1/3", "2/3", 0.5], ["P", "1f", "2/3", "1/3", 0.5]], "relaxed_in": "r²SCAN", "starting_structure": "a calculated one from the Alexandria database"}, "ground_state": {"method": "r²SCAN", "program": "dft", "energy_above_hull_meV_per_atom": 0, "magnetic_order": "none"}, "notes_on_the_results": {"notes": ["A reflectance is a flat surface's at normal incidence, and the colour is that of its mirror reflection in daylight. They and ε are means over polarisations. The film is free-standing, and the sunlight is AM1.5G. The sphere is far smaller than the wavelength, and a value for a range is a mean over photon energy. The dip is the lowest clear local minimum from 390 to 750 nm, and its place is only rough.", "The crystal is so anisotropic that the film is calculated from the whole tensor of ε, and not from its mean. The film's value is the daylight that passes through flat grains which are much wider than the wavelength, averaged over all their orientations, for unpolarised light that falls face on. A single crystal 10 nm thick would pass 36 to 54%, depending on its orientation. A film whose grains are far smaller than its thickness would pass 45%, by Bruggeman's effective medium. We haven't tested either model of the grains against a measured film, and grains of a size between them can give a value outside both.", "The free electrons' plasma energy is 4.94 eV (5.9 across c and 1.5 along c). The plasmon is given for light polarised across c, where the crystal conducts best. With the transitions between bands, the lowest plasmon lies at 3.48 eV, where that polarisation's ε₁ rises through zero and ε₂, with the free electrons' part, is 1.8. By axis, the lowest plasmons are: 3.48 eV across c and 0.53 eV along c.", "Up to 8 eV, the mean ε₂ of the transitions between bands has local peaks of 25 at 1.0 eV, 7.6 at 2.0 eV and 7.1 at 4.8 eV. For light polarised across c, the ε₂ of the transitions between bands first reaches 1 at 0.70 eV. It is over 1 at the plasmon, so no clear window, in which it would stay under 1, opens there.", "At 633 nm, by axis, ε is −3.8 + 11i across c and 9.9 + 0.91i along c. Depending on the polarisation, it reflects 52% across c and 27% along c, a contrast of 25 points.", "Between 0.5 and 5 eV, a small sphere of it in water absorbs with its most prominent peak at 3.20 eV, where its cross-section for each volume is 67 μm² per μm³ and ε is −2.1 + 2.9i for the polarisation that absorbs most. The sphere's plasmon needs ε₁ near −3.5 and a small ε₂.", "From 1.09 eV to 1.61 eV the crystal is hyperbolic: ε₁ is negative for one polarisation and positive for another, and in both larger in size than ε₂. The loss matters least at 1.40 eV, where ε is −17 + 4.3i across c and 7.6 + 0.24i along c. Its lower end is set by the negative ε₁, and just beyond it ε is −32 + 33i across c. Its upper end is set by the negative ε₁, and just beyond it ε is −5.0 + 5.2i across c. The next widest such range is from 0.58 to 0.82 eV."]}, "run_times": {"this_property": ["r²SCAN single point with independent-particle optics (3 atoms, 1,210 k-points, 47 bands, k·p interpolation between the k-points): 19 s on 4 vCPUs (AMD EPYC)."]}}